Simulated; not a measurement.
{"formula": "BaAl4O7", "space_group": "Pmn2_1", "property": "point defect", "of": {"defect": "interstitial H"}, "method": {"name": "DD-RSH-CAM supercell at one k-point, with the atoms held where r²SCAN left them after a search in PBEsol, and corrected for its size", "program": "VASP 6.6.1, with our DFT code for the band gap and the permittivities, and pydefect 0.10.1 for the correction", "known_error": "Hydrogen's levels were 0.13 eV from measured ones on average in eight semiconductors, though in wide gaps it came out deep where a shallow state is also seen."}, "notes": ["Charges from +1 to −1 were calculated, in a supercell of 96 atoms whose images lie 10.3 Å apart. There, at one mean-value k-point, away from Γ, VASP relaxed eleven defect structures with PBEsol, and then, with r²SCAN, the best at each charge that the defect held. A relaxation stops, often at its first step in the second functional, once it is predicted to gain under 4 meV more in the first or 8 meV in the second, and that gain is counted. One that runs out of steps may have up to 50 meV left. The size correction (after Kumagai and Oba) uses a static permittivity of 9.0 to 12.8 by axis.", "Only its likeliest places were calculated, so a lower one may have been missed. Only the nearest neighbours are listed, so longer bonds may be left out.", "In our tests on nine oxides of Zn, Cd or main-group metals, DD-RSH-CAM's gap was always wider than the measured one, by 0.7 eV on average. So this gap may be too wide, and levels may lie nearer one edge or both than is given.", "The remaining notes are on the crystal's structure and ground state.", "The gap in r²SCAN is typically 20 to 30% too narrow, by our tests."], "caution": "Some of these results are doubtful; see the notes after them.", "structure": {"cell": {"a": 12.823, "b": 5.151, "c": 4.902}, "sites": [["Ba", "2a", 0, 0.1774, 0], ["Al", "4b", 0.1188, 0.6794, 0.4802], ["Al", "4b", 0.2495, 0.1781, 0.4708], ["O", "2a", 0, 0.7966, 0.3668], ["O", "4b", 0.1324, 0.735, 0.8288], ["O", "4b", 0.1365, 0.3515, 0.4076], ["O", "4b", 0.2232, 0.8641, 0.3259]], "relaxed_in": "r²SCAN", "starting_structure": "a calculated one from the Alexandria database"}, "values": {"host_band_gap_eV": 8.38, "stable_charges": null, "transition_levels": [{"charges": "+1/-1", "above_valence_band_eV": null, "below_conduction_band_eV": null}]}, "ground_state": {"method": "r²SCAN", "program": "our DFT code", "energy_above_hull_meV_per_atom": 38, "magnetic_order": "none"}, "notes_on_the_results": {"notes": ["VASP then ran DD-RSH-CAM on two of the defect's structures and on the perfect cell, with the atoms held. Those are the states that were stable in r²SCAN or might become so, and the hybrid hasn't tested any other charge. The valence-band top is the perfect cell's highest level, moved by r²SCAN's step from its k-point to the true top, and the gap of 8.4 eV is DD-RSH-CAM's by our DFT code. DD-RSH-CAM's share of exact exchange falls from 100% at short range to 36% at long range, which is the inverse of the crystal's electronic permittivity, and is half way between at 0.4 Å.", "As the Fermi level rises through the gap, the defect's charge seems to go from +1 to −1. (+1/−1) isn't settled: at a charge of 0, the search for a trapped electron found only one that has at most a quarter of its orbital on any one atom, and whose depth this method can't give. Such a carrier can still be a small polaron that one atom shares with its neighbours. By r²SCAN or r²SCAN+rVV10, with the self-interaction taken out, most that we examined had over two thirds of their orbital on seven atoms. Whatever that state's energy, the charges +1 and −1 cross 6.15 eV above the valence-band top and 2.24 eV below the conduction-band bottom, so the donor level is at least that deep. The charge of −1 may not be stable at all, since the state at a charge of 0 may lie lower.", "Counting from the valence-band top, the study from r²SCAN's energies, in HSE06's gap of 6.1 eV, has (+1/−1) unsettled at 4.42 eV.", "At a charge of +1, it has 1 O at 1.02 Å. At a charge of −1, it has 3 Al at 1.86 to 2.17 Å.", "The remaining notes are on the crystal's structure and ground state.", "Another structure of this formula, one built by analogy with a form of SrAl₄O₇, in space group C2/c, lies 21 meV per atom below the crystal."]}, "run_times": {"this_property": ["Our DFT code, r²SCAN DFPT permittivity and Born charges with their ground state (24 atoms, 32 k-points, further k-points of its own for the field's response): 19 s on 16 vCPUs (AMD EPYC).", "Our DFT code, RPA@r²SCAN dielectric matrix at one q-point with its ground state (24 atoms, 4 k-points, 1,351 empty bands, 150 eV screening cutoff): 1.8 min on 16 vCPUs (Intel Xeon).", "Our DFT code, DD-RSH-CAM single point (24 atoms, 18 k-points): 69 s on 16 vCPUs (Intel Xeon).", "Our DFT code, r²SCAN single point (24 atoms, 32 k-points): 23 s on 4 vCPUs (AMD EPYC).", "Our DFT code, HSE06 single point (24 atoms, 18 k-points): 61 s on 16 vCPUs (AMD EPYC).", "Our DFT code, r²SCAN single point with band energies (24 atoms, 64 k-points, bands at 4 k-points): 34 s on 4 vCPUs (AMD EPYC).", "Our DFT code, r²SCAN DFPT Γ-point phonons, permittivity and Born charges with their ground state (24 atoms, 32 k-points, further k-points of its own for the field's response): 64 s on 16 vCPUs (AMD EPYC).", "pydefect, finite-size charge corrections, 16 runs: 2 to 4 s each on 4 vCPUs, summing to 40 s.", "Its runs, timed or not, include those on the perfect crystal, and the semilocal search for the defect's structures."]}}